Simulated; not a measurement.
{"formula": "LaY2Sb", "space_group": "Cmcm", "property": "electric field gradients and quadrupole couplings", "method": {"name": "r²SCAN+rVV10", "program": "dft", "known_error": "These runs use the DFT code's usual PAW data, as the ground state did."}, "notes": ["The gradients are for atoms at rest. Vzz is the tensor's principal value of largest size. A coupling is the size of eQVzz/h, for the isotope's tabulated quadrupole moment Q (Stone, IAEA, INDC(NDS)-0833, 2021).", "Spin–orbit coupling is left out, which can move the gradients at and beside Sb. In our tests it moved some heavy elements' by next to nothing, and Bi's in Bi₂Se₃ by over half.", "The remaining notes are on the crystal's structure and ground state.", "r²SCAN+rVV10 can give a metal moments that are too large, or that the real one lacks, and can choose the wrong order."], "caution": "Some of these results are doubtful; see the notes after them.", "structure": {"cell": {"a": 4.213, "b": 12.456, "c": 9.647}, "sites": [["La", "4c", 0, 0.0552, 0.25], ["Y", "8f", 0, 0.3611, 0.0438], ["Sb", "4c", 0, 0.7634, 0.25]], "relaxed_in": "r²SCAN+rVV10", "starting_structure": "a calculated one from the Alexandria database"}, "values": {"sites": {"La": {"Vzz_1e21_V_per_m2": 5.28, "asymmetry": 0.59, "isotope": "139La", "quadrupole_coupling_size_MHz": 26.3, "highest_NQR_line_MHz": 5.42}, "Y": {"Vzz_1e21_V_per_m2": -2.97, "asymmetry": 0.02}, "Sb": {"Vzz_1e21_V_per_m2": -6.41, "asymmetry": 0.21, "Vzz_axis": "along a", "isotope": "121Sb", "quadrupole_coupling_size_MHz": 84.1, "highest_NQR_line_MHz": 25.0}}}, "ground_state": {"method": "r²SCAN+rVV10", "program": "dft", "energy_above_hull_meV_per_atom": 42, "magnetic_order": "ferromagnetic", "kind_of_order_is_decided_in_this_method": false}, "notes_on_the_results": {"notes": ["At La and Y, a coarser mesh of k-points may change the gradient by up to a quarter, or by 0.04 × 10²¹ V/m² where it is small.", "The gradients are those of the magnetic state, whose order, uneven filling of the orbitals or slight distortion can give a site a gradient or an asymmetry that the structure's symmetry forbids. Where it makes a site's atoms differ, the largest is given. Vzz runs from −2.97 to −2.29 at Y. An NQR line leaves out the hyperfine field of that order, which would split it.", "The remaining notes are on the crystal's structure and ground state.", "The magnetic order is undecided, since the lowest states are too close to rank with confidence.", "In its magnetic order, a distortion shifts atoms by up to 0.01 Å, which is averaged out in the structure that is given."]}, "run_times": {"this_property": ["r²SCAN+rVV10 single point with electric field gradients (8 atoms, 1,600 k-points, spin-polarised): 4.2 min on 16 vCPUs (Intel Xeon).", "r²SCAN+rVV10 single point with electric field gradients on a coarser k-mesh as a check (8 atoms, 750 k-points, spin-polarised): 12 min on 4 vCPUs (Intel Xeon).", "Together these used 1.9 vCPU-hours."]}}